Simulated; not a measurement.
{"formula": "CaGdCuSeS2", "space_group": "Cmcm", "property": "magnetic ground state among collinear orders", "method": {"name": "r²SCAN", "program": "dft", "known_error": "On compounds whose moments are Gd's in our tests, it told rightly whether a magnet has a net moment or is an antiferromagnet in 74 of 88, and gave a net moment to 14 of the 68 antiferromagnets. Its competing phases and elements may have used any of our builds. Put on one zero, their energies agreed within 0.13 meV per atom in nine of ten, but about one magnetic run in fifty ended in another state."}, "notes": ["The moments are spins alone, and a site's is that within a sphere whose radius is about 0.4 of its atom's shortest bond.", "The gap in r²SCAN is typically 20 to 30% too narrow, by our tests."], "caution": "Some of these results are doubtful; see the notes after them.", "values": {"magnetic_order": "antiferromagnetic", "kind_of_order_is_decided_in_this_method": false, "net_moment_μB_per_formula_unit": 0.0, "site_moments_μB": {"Gd": [6.96, -6.96]}, "list_of_orders": [{"order": "spins opposed in all of the Gd–Gd pairs at 3.90 Å, all at 5.32 Å and half at 6.73 Å", "energy_meV_per_magnetic_atom": -0.6}, {"order": "the ground state's order (spins opposed in none of the Gd–Gd pairs at 3.90 Å, all at 5.32 Å and none at 6.73 Å)", "energy_meV_per_magnetic_atom": -0.6}, {"order": "spins opposed in none of the Gd–Gd pairs at 3.90 Å, all at 5.32 Å and all at 6.73 Å", "energy_meV_per_magnetic_atom": -0.6}, {"order": "spins opposed in none of the Gd–Gd pairs at 3.90 Å, half at 5.32 Å and all at 6.73 Å", "energy_meV_per_magnetic_atom": -0.5}, {"order": "parallel spins", "energy_meV_per_magnetic_atom": 0}]}, "structure": {"cell": {"a": 3.904, "b": 12.872, "c": 10.646}, "sites": [["Ca", "4c", 0, 0.2318, 0.25], ["Gd", "4a", 0, 0, 0], ["Cu", "4c", 0, 0.524, 0.25], ["Se", "4c", 0, 0.9061, 0.25], ["S", "8f", 0, 0.3644, 0.5813]], "relaxed_in": "r²SCAN", "starting_structure": "a calculated one from the Open Quantum Materials Database"}, "ground_state": {"method": "r²SCAN", "program": "dft", "energy_above_hull_meV_per_atom": 22}, "notes_on_the_results": {"notes": ["By their coarse meshes of k-points, the list's energies can be several meV off.", "The lowest orders that were compared lie within 1 meV per magnetic atom of each other, so in this method the crystal would order only below about 10 K, if at all, unless other pairs of spins couple more strongly.", "The magnetic order is undecided, since the lowest states are too close to rank with confidence. One of them has a net moment of 7.0 μB per formula unit, and the values are for another. Spins are parallel out to 3.90 Å, and opposed in all of the Gd–Gd pairs at 5.32 Å and in all at 6.60 Å. The spins form alternating (001) layers, 5.3 Å apart.", "This is the lowest state found from nine collinear starts. The list's distances and energies, per Gd, are from rougher runs with fewer k-points, on the structure relaxed from parallel spins. With the full k-points, and relaxed only where that promised a gain, this state lies 0.3 meV per Gd below parallel spins. Relaxing this order promised next to no gain, so its structure is the one to which the parallel start relaxed. The gap depends on the order: in r²SCAN and on the same k-points, another state, with a net moment of 7.0 μB per formula unit, has a gap that is 0.21 eV narrower. In the rougher runs, an opposed order at −0.6 meV per Gd has a gap in r²SCAN that is 0.27 eV wider than parallel spins'. The list leaves out further states, from −0.4 up."]}}